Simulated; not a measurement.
{"material": "amorphous Fe₅₉Co₁₈Nb₁₆P₇", "nominal_atomic_percent": {"Co": 18.0, "Fe": 59.0, "Nb": 16.0, "P": 7.0}, "how_its_cells_were_made": "The learned potential PET-OMat-S 1.0 cooled 4 melts of about 100 atoms (starting temperature 1800 to 2000 K) at 20 to 22 K/ps, with its pressure corrected to DFT's, to 45% of their starting temperature, and then to 300 K in a few ps. VASP, in r²SCAN at one k-point, with collinear spin from a ferromagnetic start, then relaxed each glass's atoms and volume at 0 K. So fast a quench leaves more disorder than a real glass has, and the composition may really crystallise or unmix.", "cell": "Number 2 of 4. One cell's values scatter about the glass's.", "atoms_in_the_cell": {"Co": 19, "Fe": 60, "Nb": 16, "P": 7}, "structure": {"method": "A learned potential's quench, relaxed in r²SCAN by VASP.", "cubic_cell_side_angstrom": 10.902, "positions_angstrom": {"Co": [[2.87, 8.49, 6.63], [8.37, 9.31, 5.51], [7.56, 4.34, 6.17], [6.15, 6.02, 10.64], [1.4, 1.92, 2.16], [10.35, 0.4, 2.23], [7.71, 4.15, 2.48], [9.27, 0.34, 10.73], [5.22, 5.1, 6.54], [10.71, 8.4, 9.6], [9.93, 3.25, 5.54], [10.83, 1.63, 9.07], [6.73, 1.6, 10.4], [1.97, 0.0, 5.89], [3.65, 3.48, 7.85], [1.84, 2.7, 5.96], [6.74, 0.78, 8.21], [0.58, 1.3, 4.35], [1.62, 3.7, 3.91]], "Fe": [[9.9, 7.37, 5.25], [1.21, 4.48, 1.35], [5.59, 10.26, 9.8], [2.89, 1.46, 4.12], [10.89, 1.37, 6.74], [0.03, 4.08, 10.02], [5.17, 6.9, 2.45], [6.12, 2.43, 1.89], [10.75, 9.73, 5.85], [3.93, 1.38, 6.28], [6.45, 10.75, 1.11], [8.79, 5.3, 4.23], [8.8, 7.36, 0.01], [4.21, 9.4, 1.13], [4.51, 5.57, 8.96], [7.89, 9.62, 9.99], [6.6, 9.17, 7.65], [8.39, 1.76, 1.58], [3.16, 10.61, 9.81], [9.26, 5.7, 6.82], [0.41, 5.14, 5.79], [4.17, 10.19, 7.62], [5.85, 4.68, 4.06], [0.46, 6.5, 10.84], [3.78, 3.83, 5.11], [2.03, 8.76, 0.05], [0.72, 0.1, 10.81], [4.77, 7.39, 7.49], [4.56, 0.36, 2.78], [3.65, 9.84, 4.7], [8.72, 5.32, 9.49], [10.71, 8.96, 0.98], [8.17, 2.03, 6.78], [2.21, 1.3, 8.06], [9.44, 4.68, 0.87], [10.4, 9.06, 3.51], [7.6, 2.74, 4.35], [5.78, 2.81, 6.32], [7.2, 3.93, 0.2], [10.62, 2.29, 0.62], [0.56, 7.6, 7.04], [0.18, 5.86, 8.45], [4.27, 6.87, 4.9], [9.93, 6.8, 2.21], [1.37, 7.23, 2.04], [3.1, 5.54, 3.25], [5.39, 4.82, 1.62], [4.64, 1.23, 0.35], [8.83, 2.62, 9.91], [6.3, 8.29, 0.64], [4.4, 8.18, 9.78], [6.93, 6.06, 7.9], [1.2, 3.57, 7.93], [6.96, 0.53, 3.29], [2.31, 4.95, 9.64], [2.31, 7.38, 8.9], [4.69, 3.6, 10.48], [4.58, 1.57, 8.79], [9.66, 3.59, 7.89], [7.45, 6.38, 2.0]], "Nb": [[9.15, 0.63, 4.56], [6.96, 6.94, 5.52], [6.56, 3.63, 8.58], [8.96, 7.97, 7.85], [3.66, 3.1, 2.21], [2.65, 5.72, 6.87], [8.44, 9.52, 1.89], [6.36, 0.25, 5.72], [2.26, 2.47, 10.37], [1.19, 9.89, 8.17], [9.05, 10.71, 7.8], [6.04, 9.01, 3.4], [3.4, 6.35, 0.51], [1.72, 10.11, 2.88], [10.16, 3.2, 3.03], [1.57, 7.63, 4.66]], "P": [[3.37, 8.11, 2.95], [5.25, 2.13, 4.13], [0.48, 5.58, 3.51], [2.74, 0.47, 1.08], [8.32, 7.81, 3.68], [6.83, 7.72, 9.36], [5.29, 8.84, 5.84]]}}, "density": {"method": "The volume that VASP's r²SCAN gave after the learned potential's quench.", "known_error": "Against 31 measured amorphous metals it was 3% high on average, and its root-mean-square error in a change was 9%.", "g_per_cm3": 7.91}}